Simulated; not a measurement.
{"formula": "CrP2O7", "space_group": "P2_1", "property": "dielectric response", "method": {"name": "r²SCAN+U (U = 1 eV on Cr) finite displacements for the vibrations and the Born charges, by forces and Berry phases, and HSE06 perturbation theory for the electronic permittivity, at 0 K, in its magnetic order", "program": "dft", "known_error": "In our tests of this method on magnetic insulators in which HSE06 gave a value, most of them with a U, the electronic permittivity was typically 5% from the measured one (12 crystals, whose mean errors reached 10%), and the static one typically 7% (15, many measured at room temperature, whose mean errors reached 21%)."}, "notes": ["Perturbation theory here doesn't take r²SCAN with spin, so the electronic permittivity is HSE06's, on the same structure.", "The indices and the reflectance, at normal incidence, hold well below the gap and above the vibrations, and the polarisability is by Clausius and Mossotti's relation. A single permittivity is a mean over directions, and the single index and the reflectance follow from the mean electronic permittivity. The principal indices are listed lowest first, and the birefringence is their spread.", "Tensors have x along a and y in the plane of a and b, and a Born tensor is that of the atom at its site's listed position, with a row for each direction of the field. An element's sites are numbered in the structure's order.", "The listed frequencies are harmonic, at Γ and transverse, with each degenerate set given once. Stability away from Γ wasn't calculated.", "The static permittivity is for a cell that keeps its shape, so it leaves out any part from a piezoelectric strain.", "The remaining notes are on the crystal's structure and ground state.", "r²SCAN+U can choose the wrong magnetic order, or give one to a crystal that really has none."], "caution": "Some of these results are doubtful; see the notes after them.", "values": {"static_permittivity": 10.2, "electronic_permittivity": 3.63, "ionic_permittivity": 6.58, "refractive_index": 1.9, "principal_refractive_indices": [1.791, 1.87, 2.042], "birefringence": 0.252, "reflectance_below_the_gap": 0.097, "electronic_polarisability_Å3_per_formula_unit": 13.8, "static_permittivity_tensor": [[15.5, 0, -0.11], [0, 8.36, 0], [-0.11, 0, 6.8]], "electronic_permittivity_tensor": [[4.17, 0, 0], [0, 3.5, 0], [0, 0, 3.21]], "born_charges_e": [{"site": "Cr", "mean": 5.39, "tensor": [[6.58, -1.25, 0.02], [0.89, 5.16, 0.05], [-0.17, -0.15, 4.45]]}, {"site": "P1", "mean": 4.83, "tensor": [[5.46, -1.15, -0.72], [0.56, 4.59, -0.75], [0.53, -1.09, 4.44]]}, {"site": "P2", "mean": 4.68, "tensor": [[5.95, -0.52, -0.57], [0.36, 4.21, -2.02], [0.18, -1.39, 3.88]]}, {"site": "O1", "mean": -2.37, "tensor": [[-3.81, 1.2, 1.12], [1.16, -1.99, -0.67], [0.43, -0.61, -1.3]]}, {"site": "O2", "mean": -2.15, "tensor": [[-1.24, -0.19, 0.41], [-0.29, -2.26, 1.78], [0.14, 1.84, -2.95]]}, {"site": "O3", "mean": -2.26, "tensor": [[-3.64, 1.05, -0.96], [1.08, -1.65, 0.9], [-1.07, 0.73, -1.49]]}, {"site": "O4", "mean": -1.94, "tensor": [[-1.57, -0.54, 0.42], [-0.69, -2.79, 1.1], [0.35, 1.34, -1.47]]}, {"site": "O5", "mean": -2.19, "tensor": [[-3.2, 1.0, 1.37], [1.04, -1.73, -1.08], [0.86, -0.7, -1.63]]}, {"site": "O6", "mean": -1.9, "tensor": [[-1.54, 0, -0.49], [-0.37, -1.5, -1.08], [-0.63, -0.37, -2.65]]}, {"site": "O7", "mean": -2.1, "tensor": [[-2.98, 1.48, -0.59], [0.85, -2.03, 0.44], [-0.61, 0.69, -1.28]]}], "infrared_active_frequencies_cm-1": [74, 92, 111, 162, 172, 197, 200, 211, 212, 236, 248, 250, 258, 273, 289, 298, 306, 329, 333, 354, 365, 380, 387, 398, 400, 426, 436, 440, 478, 495, 504, 506, 515, 532, 551, 571, 584, 604, 607, 622, 642, 764, 789, 904, 933, 954, 955, 980, 982, 1052, 1056, 1069, 1091, 1095, 1125, 1157, 1232], "permittivity_that_each_adds": [0.0, 0.02, 0.0, 0.01, 0.06, 0.02, 0.0, 0.21, 0.01, 0.0, 0.01, 0.51, 0.0, 0.14, 0.46, 0.03, 0.54, 0.06, 0.99, 0.0, 0.29, 0.34, 0.47, 0.03, 0.04, 0.3, 0.04, 0.02, 0.05, 0.1, 0.15, 0.06, 0.03, 0.0, 0.09, 0.01, 0.0, 0.01, 0.0, 0.0, 0.1, 0.05, 0.0, 0.09, 0.06, 0.16, 0.01, 0.46, 0.0, 0.03, 0.1, 0.07, 0.16, 0.02, 0.08, 0.04, 0.01], "other_optical_frequencies_cm-1": [], "highest_polar_longitudinal_frequency_cm-1": 1267}, "structure": {"cell": {"a": 4.726, "b": 7.891, "c": 6.898, "beta": 106.08}, "sites": [["Cr", "2a", 0.2224, 0, 0.229], ["P", "2a", 0.2313, 0.7371, 0.6081], ["P", "2a", 0.3862, 0.315, 0.0031], ["O", "2a", 0.0324, 0.1834, 0.3219], ["O", "2a", 0.1379, 0.8399, 0.4188], ["O", "2a", 0.1406, 0.4448, 0.9545], ["O", "2a", 0.2828, 0.1351, 0.0114], ["O", "2a", 0.4186, 0.8237, 0.1406], ["O", "2a", 0.4211, 0.8639, 0.7756], ["O", "2a", 0.4262, 0.5833, 0.5955]], "relaxed_in": "r²SCAN+U (U = 1 eV on Cr)", "starting_structure": "a calculated one from the Materials Project"}, "ground_state": {"method": "r²SCAN+U", "program": "dft", "energy_above_hull_meV_per_atom": 24, "magnetic_order": "ferromagnetic"}, "notes_on_the_results": {"notes": ["Of the 6.58 that the ions add to the mean permittivity, 0.99 comes from the vibration at 333 cm⁻¹ (kinetic energy 69% O and 29% Cr) and 0.54 from that at 306 cm⁻¹ (65% O and 27% Cr). The lowest vibration that adds 0.1 or more is at 211 cm⁻¹ (82% O and 16% P), and adds 0.21. The polar vibrations' mean frequency, weighted by what each adds and taken over inverse squares, is 359 cm⁻¹. That leaves out those under 197 cm⁻¹, which together add only 0.09.", "The lowest optical vibration's kinetic energy is 66% O and 28% P, and the highest one's 61% O and 39% P.", "Where the gap without exact exchange is narrow or closed, as it is here, HSE06's electronic permittivity can be far off.", "For comparison, the crystal was relaxed again and calculated wholly in PBEsol, with a U of 2.8 eV on Cr. Its volume there is 0.9% larger. Its gap on the k-mesh is then 0.49 eV. That gives a mean electronic permittivity of 6.00 and a static one of 12.9, with the lowest vibration at 72 cm⁻¹. That relaxation, and any run in PBEsol with phonons or Berry phases, count in this record's times, but not in its values.", "The remaining notes are on the crystal's structure and ground state.", "In our tests on oxides of tetravalent or pentavalent Cr, so narrow a gap in r²SCAN with a U was typically a quarter of HSE06's. So it may be several times too narrow, though the only one that we could set against measurement was too wide."]}, "run_times": {"this_property": ["r²SCAN+U finite-difference Γ-point phonons with their ground state (20 atoms, 160 k-points, spin-polarised): 55 s on one H100 GPU.", "r²SCAN+U single point with Berry-phase polarisation, 24 runs (20 atoms, 240 k-points, spin-polarised): 27 to 67 s each on 16 vCPUs, summing to 19 min.", "r²SCAN+U single point with Berry-phase polarisation, 33 runs (20 atoms, 240 k-points, spin-polarised): 1.7 to 8.7 min each on 4 vCPUs, summing to 2.1 h.", "r²SCAN+U single point with Berry-phase polarisation, 4 runs (20 atoms, 240 k-points, spin-polarised): 5 s each on one H100 GPU, summing to 20 s.", "HSE06 single point (20 atoms, 36 k-points, spin-polarised): 9.5 min on 16 vCPUs (AMD EPYC).", "HSE06 DFPT permittivity and Born charges with their ground state (20 atoms, 36 k-points, further k-points of its own for the field's response, spin-polarised): 9.6 min on 32 vCPUs (Intel Xeon).", "PBEsol+U single point, 12 runs (20 atoms, spin-polarised): from 11 s (20 k-points, light settings) to 89 s (160 k-points) on 4 vCPUs, summing to 7.0 min.", "PBEsol+U search for the lowest filling of the orbitals, 2 runs (20 atoms, 12 k-points, spin-polarised, light settings): 12 to 54 s each on 4 vCPUs (Intel Xeon 6975P-C).", "PBEsol+U relaxation (20 atoms, 72 k-points, spin-polarised, 7 steps): 1.7 min on 4 vCPUs (Intel Xeon 6975P-C).", "PBEsol+U single point with band energies, 3 runs (20 atoms, 160 k-points, spin-polarised): from 75 s (bands at 10 k-points) to 2.2 min (bands at 173 k-points) on 4 vCPUs (Intel Xeon 6975P-C), summing to 4.8 min.", "PBEsol+U DFPT Γ-point phonons, permittivity and Born charges with their ground state (20 atoms, 160 k-points, further k-points of its own for the field's response, spin-polarised): 17 s on one H100 GPU.", "Together these used 22 vCPU-hours and 92 s of an H100."]}}